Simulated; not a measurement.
{"formula": "HfV2O6", "space_group": "C2/m", "property": "effective masses", "method": {"name": "r²SCAN+U without spin–orbit coupling or phonons, as the bare bands' conductivity masses, averaged over each edge's carriers at 300 K", "program": "The DFT code and BoltzTraP2 26.3.1"}, "notes": ["A carrier's mass is the harmonic mean over directions.", "The distance to the next band is the least at one k-point, among the states within 0.1 eV of the edge.", "The moments are held in their order, which a real crystal may have lost at 300 K. Another order, even of nearly the same energy, can halve or double a heavy mass.", "Values are capped at 50 mₑ. A heavier mass is only rough, and the interpolation's noise can make it far too light.", "These masses can depend strongly on the U, and with the same U two codes differed by a quarter in one of our tests. Real carriers in such a crystal may hop as small polarons, which are left out.", "The remaining notes are on the crystal's structure and ground state.", "r²SCAN+U can choose the wrong magnetic order, or give one to a crystal that really has none.", "A U can give moments to a compound with one d electron that really has none, as it does the metal SrVO₃, and VO₂, whose ions really pair."], "caution": "Some of these results are doubtful; see the notes after them.", "values": {"electron_mass_mₑ": 4.0, "electron_masses_by_direction_mₑ": {"along b": 1.5, "along a": 14, "normal to the ab plane": "over 50"}, "electron_density_of_states_mass_mₑ": 6.9, "effective_density_of_conduction_states_at_300_K_per_cm3": 4.5e+20, "distance_to_the_next_conduction_band_of_its_spin_eV": 0.05, "hole_mass_mₑ": 5.6, "hole_masses_by_direction_mₑ": {"along b": 2.2, "along a": 13, "normal to the ab plane": "over 50"}, "hole_density_of_states_mass_mₑ": 8.7, "effective_density_of_valence_states_at_300_K_per_cm3": 6.4e+20, "distance_to_the_next_valence_band_of_its_spin_eV": 0.01}, "structure": {"cell": {"a": 10.33, "b": 3.385, "c": 7.069, "beta": 97.7}, "sites": [["Hf", "2a", 0, 0, 0], ["V", "4i", 0.2534, 0, 0.677], ["O", "4i", 0.1188, 0, 0.7857], ["O", "4i", 0.1926, 0, 0.4003], ["O", "4i", 0.397, 0, 0.8784]], "relaxed_in": "r²SCAN+U (U = 1 eV on V)", "starting_structure": "a calculated one from the Alexandria database"}, "ground_state": {"method": "r²SCAN+U", "program": "dft", "energy_above_hull_meV_per_atom": 53, "magnetic_order": "antiferromagnetic"}, "notes_on_the_results": {"notes": ["Electrons: 1.46 mₑ along b, 14.4 along a and 220 normal to the ab plane, with a harmonic mean of 3.96. Their density-of-states mass, with all bands and valleys, is 6.90 mₑ. At the edge's own wavevector, the next band of its spin lies 0.11 eV higher. Among the states within 0.1 eV of the edge, that vertical distance falls to about 0.05 eV.", "Holes: 2.19 mₑ along b, 12.8 along a and over 5700 normal to the ab plane, with a harmonic mean of 5.60. Their density-of-states mass, with all bands and valleys, is 8.70 mₑ. At the edge's own wavevector, the next band of its spin lies 0.23 eV lower. Among the states within 0.1 eV of the edge, that vertical distance falls to about 0.01 eV.", "The gap of these bands, 1.41 eV, is well under HSE06's, 2.96, but HSE06 can overstate the gaps of such compounds, so either may be the nearer.", "The magnetic cell is twice as large as the crystal's primitive cell. That folds the bands, so the next band can be the same one, brought from another wavevector."], "on_the_method": {"known_error": "We have no test on magnets or on bands as narrow as its electrons' and holes', whose masses depend strongly on the functional and the U, and whose real carriers often hop as small polarons."}}, "run_times": {"this_property": ["r²SCAN+U single point with band energies, 6 runs (18 atoms, 192 k-points, spin-polarised): from 14 s (bands at 1 k-point) to 54 s (bands at 320 k-points) on 16 vCPUs, summing to 3.3 min.", "BoltzTraP2, band interpolation and Boltzmann transport (18 atoms, 12 bands, 446 irreducible k-points): 7 s on 4 vCPUs (AMD EPYC).", "Together these used 53 vCPU-minutes."]}}